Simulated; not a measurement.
{"formula": "SrCaMgP2", "space_group": "Cmc2_1", "property": "lattice thermal conductivity", "of": {"temperature_K": 600}, "method": {"name": "the phonons' Boltzmann equation with three-phonon, four-phonon and isotope scattering, and wave-like tunnelling between branches, on forces from r²SCAN+rVV10", "program": "The DFT code, phono3py 4.13 and FourPhonon 1.3, with our own scripts for the force constants", "known_error": "In our test of r²SCAN near 300 K on 44 crystals that are bonded in three dimensions, it lay typically 13% above single crystals' measured values and 50% above polycrystals', and one in ten was off by a factor of 2."}, "notes": ["The crystal is taken as perfectly ordered, and any mixing of its elements on one kind of site, as in a solid solution, would usually lower the conductivity, and greatly if their masses differ widely.", "The conductivity is a mean over directions, for the perfect lattice as it is at 0 K, whether or not that survives to this temperature.", "The force constants were fitted to the forces in 142 randomly displaced supercells, with Born charges found by perturbation theory with r²SCAN.", "The strongest bonds set the cubic forces' share, which says little of a loosely held atom.", "The carriers' medians are weighted by the heat that each mode carries, and that of the free path needn't be the product of the other two. These medians follow whichever modes still carry the heat, so more scattering can raise them.", "Branches are counted from the lowest at each wavevector.", "The phonons' mesh has 810 wavevectors, and a listed mode's share of the heat is that of all its equivalent wavevectors together. The modes nearest Γ also stand for the longer waves that the mesh misses, so their shares, and those of the lowest frequencies, depend on the mesh.", "Tunnelling between branches is in the conductivity, and is left out of the shares of the heat and of the medians.", "An element's sites are numbered in the order in which the structure lists them.", "Wavevectors q are in the reciprocal axes of the conventional cell. After ≡ comes the shortest equivalent one.", "The remaining notes are on the crystal's structure and ground state.", "The gap in r²SCAN+rVV10 is typically 20 to 30% too narrow, by our tests."], "structure": {"cell": {"a": 4.263, "b": 16.576, "c": 6.967}, "sites": [["Sr", "4a", 0, 0.2002, 0], ["Ca", "4a", 0, 0.0303, 0.3127], ["Mg", "4a", 0, 0.4048, 0.1521], ["P", "4a", 0, 0.1683, 0.5574], ["P", "4a", 0, 0.4431, 0.5201]], "relaxed_in": "r²SCAN+rVV10", "starting_structure": "a calculated one from the Open Quantum Materials Database"}, "values": {"conductivity_W_per_m_K": 1.8, "conductivity_by_axis_W_per_m_K": {"a": 2.3, "b": 1.3, "c": 1.7}, "isotopically_pure_conductivity_W_per_m_K": 1.8, "conductivity_in_100_nm_grains_W_per_m_K": 1.4, "conductivity_by_axis_within_one_100_nm_grain_W_per_m_K": {"a": 1.8, "b": 1.0, "c": 1.4}, "frequency_below_which_heat_is_carried_in_100_nm_grains_cm-1": {"50%": 62, "90%": 215}, "percent_of_heat_by_the_lowest_three_branches_in_100_nm_grains": 65, "lattice_thermal_diffusivity_mm2_per_s": 1.1, "isochoric_heat_capacity_MJ_per_m3_K": 1.64, "heat_carriers": {"median_free_path_nm": 16, "median_speed_km_per_s": 2.9, "median_lifetime_ps": 5.0, "percent_of_heat_capacity_that_carries_half_the_heat": 0.73}, "frequency_below_which_heat_is_carried_cm-1": {"50%": 54, "90%": 197}, "percent_of_heat_by_frequency_cm-1": {"0 to 50": 46, "50 to 100": 30, "100 to 150": 9, "150 to 200": 5, "200 to 250": 4, "250 to 300": 2, "over 300": 3}, "percent_of_heat_by_branch": {"1": 22, "2": 23, "3": 27, "4": 3, "5": 2, "6": 2, "7 to 30": 21}, "modes_that_carry_the_most_heat": [{"branch": 3, "at": "q = (1/15, 0, 0)", "equivalent_wavevectors": 2, "frequency_cm-1": 33, "speed_km_per_s": 6.2, "lifetime_ps": 22, "percent_of_heat": 3.6}, {"branch": 3, "at": "q = (0, 1/3, 1/9)", "equivalent_wavevectors": 4, "frequency_cm-1": 48, "speed_km_per_s": 5.4, "lifetime_ps": 9.7, "percent_of_heat": 2.6}, {"branch": 3, "at": "q = (1/15, 1/3, 1/9)", "equivalent_wavevectors": 8, "frequency_cm-1": 59, "speed_km_per_s": 5.5, "lifetime_ps": 5.2, "percent_of_heat": 2.5}, {"branch": 3, "at": "q = (1/15, 0, 1/9)", "equivalent_wavevectors": 4, "frequency_cm-1": 44, "speed_km_per_s": 5.7, "lifetime_ps": 9.7, "percent_of_heat": 2.4}, {"branch": 2, "at": "q = (1/15, 1/3, 1/9)", "equivalent_wavevectors": 8, "frequency_cm-1": 35, "speed_km_per_s": 3.4, "lifetime_ps": 13, "percent_of_heat": 2.4}, {"branch": 3, "at": "q = (0, 1/3, 0)", "equivalent_wavevectors": 2, "frequency_cm-1": 38, "speed_km_per_s": 5.6, "lifetime_ps": 12, "percent_of_heat": 2.3}, {"branch": 3, "at": "q = (0, 0, 1/9)", "equivalent_wavevectors": 2, "frequency_cm-1": 23, "speed_km_per_s": 4.0, "lifetime_ps": 32, "percent_of_heat": 2.3}, {"branch": 1, "at": "q = (1/15, 0, 1/9)", "equivalent_wavevectors": 4, "frequency_cm-1": 21, "speed_km_per_s": 2.7, "lifetime_ps": 39, "percent_of_heat": 2.2}], "heat_capacity_weighted_anharmonic_linewidth_percent_of_frequency": 3.5, "cubic_forces_at_classical_thermal_displacements_percent_of_harmonic": 23, "four_phonon_percent_of_heat_carrying_phonons_scattering": 9, "tunnelling_percent_of_conductivity": 13}, "ground_state": {"method": "r²SCAN+rVV10", "program": "dft", "energy_above_hull_meV_per_atom": 0, "magnetic_order": "none"}, "notes_on_the_results": {"notes": ["The conductivity would be 9% higher without four-phonon scattering, and unchanged in the relaxation-time approximation.", "Our own correction for the longest sound waves, which phono3py's mesh samples poorly, gives 12% of the conductivity.", "The grains' walls are taken to scatter every phonon. The conductivity in grains includes 0.23 W/(m K) of tunnelling, which was calculated again with the walls' scattering added to the modes' widths. The values by axis within one grain include tunnelling.", "Tunnelling isn't calculated again for the mean values without four-phonon scattering and with one isotope of each element, but is held at 0.23 W/(m K).", "By the fitted force constants, the lowest optical mode at Γ is 91 cm⁻¹, with 64% of its kinetic energy on Sr, 16% on P, 10% on Mg and 10% on Ca; and the lowest mode of the waves that double the cell, at q = (1, 0, 1/2) ≡ (0, 1, 1/2), is 45 cm⁻¹, with 66% of its kinetic energy on Sr and 18% on P (14% on P1). A mode can be low because its atoms are heavy, so these shares needn't show which atom is held most loosely.", "A separate calculation of its harmonic spectrum, by frozen waves, found no imaginary mode at its own wavevectors."]}, "run_times": {"this_property": ["Drawing of randomly displaced supercells: 1 s on 4 vCPUs (AMD EPYC).", "r²SCAN+rVV10 single point, 116 runs: from 8 s (50 atoms, 4 k-points) to 31 s (50 atoms, 24 k-points) on 16 vCPUs, summing to 25 min.", "r²SCAN+rVV10 single point, 30 runs (30 atoms): from 15 s to 29 s (both of those: 8 k-points) on 4 vCPUs (AMD EPYC), summing to 10 min.", "r²SCAN DFPT permittivity and Born charges with their ground state (10 atoms, 60 k-points, 270-point k-mesh for the density and further k-points of its own for the field's response): 49 s on 16 vCPUs (AMD EPYC).", "phono3py and FourPhonon, phonon Boltzmann transport with three-phonon scattering and randomly sampled four-phonon processes, after a fit of force constants to given forces (10 atoms, 810 three-phonon q-points): 3.0 min on 16 vCPUs (Intel Xeon).", "Together these used 8.3 vCPU-hours."]}}